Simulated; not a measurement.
{"formula": "Ba3MgRuIrO9", "space_group": "P-3m1", "property": "magnetic ordering temperature, exchange couplings and magnons", "method": {"name": "r²SCAN linear response, with a classical Monte Carlo", "program": "The DFT code and UppASD 6.0.2"}, "notes": ["These values belong to the calculated collinear order, which may well not be the real one, and another order would have others.", "The spins are turned slightly, with all the electrons free to relax, and the energy is mapped on E = −Σ J e·e over pairs of unit vectors, so a positive J favours parallel spins.", "The model leaves out anisotropy, which can hold a collinear order against a small gain.", "The Curie–Weiss temperature is much rougher than an ordering temperature, and can have the wrong sign where couplings compete.", "A coupling's neighbours are the number of such pairs that an atom of its first site has, on average.", "An element's sites are numbered as they come in the structure.", "The values leave out spin–orbit coupling.", "The remaining notes are on the crystal's structure and ground state.", "The magnetic orders were compared without spin–orbit coupling, which is strong on Ru and Ir, and can change which is lowest.", "r²SCAN can choose the wrong magnetic order, or give one to a crystal that really has none."], "caution": "Some of these results are doubtful; see the notes after them.", "structure": {"cell": {"a": 5.773, "c": 14.212}, "sites": [["Ba", "2c", 0, 0, 0.2488], ["Ba", "2d", "1/3", "2/3", 0.0883], ["Ba", "2d", "1/3", "2/3", 0.41], ["Mg", "1a", 0, 0, 0], ["Mg", "1b", 0, 0, 0.5], ["Ru", "2d", "1/3", "2/3", 0.6531], ["Ir", "2d", "1/3", "2/3", 0.8448], ["O", "6i", 0.1717, 0.8283, 0.583], ["O", "6i", 0.1709, 0.8291, 0.9181], ["O", "6i", 0.484, 0.516, 0.7498]], "relaxed_in": "r²SCAN", "starting_structure": "a calculated one from the Materials Project"}, "values": {"neel_temperature_K": null, "mean_field_temperature_K": null, "curie_weiss_temperature_K": -204, "model_keeps_the_order": false, "magnon_bandwidth_meV": null, "mean_spins_with_what_they_induce_μB": {"Ru": 2.73, "Ir": 1.69}, "chief_couplings": [{"pair": "Ru–Ir", "distance_Å": 2.73, "neighbours": 1, "spins": "opposed", "J_meV": -10.6}, {"pair": "Ru–Ir", "distance_Å": 7.88, "neighbours": 1, "spins": "parallel", "J_meV": 2.5}, {"pair": "Ru–Ir", "distance_Å": 7.88, "neighbours": 2, "spins": "opposed", "J_meV": -2.1}, {"pair": "Ru–Ru", "distance_Å": 5.48, "neighbours": 3, "spins": "67% opposed", "J_meV": -15.8}, {"pair": "Ru–Ru", "distance_Å": 5.77, "neighbours": 6, "spins": "67% opposed", "J_meV": -2.0}, {"pair": "Ir–Ir", "distance_Å": 5.53, "neighbours": 1, "spins": "opposed", "J_meV": -23.8}, {"pair": "Ir–Ir", "distance_Å": 5.53, "neighbours": 2, "spins": "parallel", "J_meV": 18.7}, {"pair": "Ir–Ir", "distance_Å": 5.77, "neighbours": 2, "spins": "parallel", "J_meV": -4.0}, {"pair": "Ir–Ir", "distance_Å": 5.77, "neighbours": 4, "spins": "opposed", "J_meV": 1.4}, {"pair": "Ir–Ir", "distance_Å": 7.99, "neighbours": 1, "spins": "opposed", "J_meV": -6.4}, {"pair": "Ir–Ir", "distance_Å": 7.99, "neighbours": 2, "spins": "opposed", "J_meV": -2.5}]}, "ground_state": {"method": "r²SCAN", "program": "dft", "energy_above_hull_meV_per_atom": 3, "magnetic_order": "antiferromagnetic"}, "notes_on_the_results": {"notes": ["In this calculation it is an insulator, with a gap of 0.19 eV. That is judged on a k-mesh, between whose points so narrow a gap may close. The moments on O1 (0.24 μB) and O2 (0.23 μB) count as induced, and not as spins. Induced moments are by Hirshfeld's partitioning.", "All of one atom's couplings add up to: Ru +31.0, Ir +75.2 meV. In such a sum each counts as positive where it favours this order. The model fades them out between 7 and 14 Å, and each sum is of the faded ones, though the chief couplings are given whole. Pairs that the crystal's symmetry relates have different couplings in this order, which no Heisenberg model on a rigid lattice would give. One cause may be that the order strains the cell, so that the pairs' lengths differ from those listed by up to 0.03 Å. The couplings are therefore averaged, and then add up to: Ru +32.8, Ir +28.0 meV. In the model, parallel spins lie 36 meV per spin above this order, with the structure held.", "Cooled in UppASD, the model ends in a spiral or canted state, 0.73 meV per spin below this order. That gain is 4.6% of the cooled state's energy. In that state the Ru–Ru pairs at 5.48 Å that are parallel in this order have a mean cosine of −0.26, and the Ru–Ru pairs at 5.77 Å that are opposed in this order have a mean cosine of 0.00. That is for the averaged couplings. With those that were calculated, a small turn lowers this order's energy.", "In a classical Monte Carlo (UppASD) the cooled state orders at 28 K, against 145 K in mean field. Since that state isn't the collinear order that was calculated, neither of its temperatures is given as a value. Couplings from small turns may not hold so far from the calculated order, so they suggest only that turning some spins would lower it.", "The response is on a k-mesh of 36 points, with a smearing of 0.05 eV. The DFT code warned that this smearing is too wide for a gap on that mesh, so the couplings may be far from those at 0 K.", "With the same couplings, quantum spins that all had one S would have mean-field and Curie–Weiss temperatures (S + 1)/S times as large as these classical ones. But the model's moments differ in size, and if the real spins do too, no such factor holds.", "The remaining notes are on the crystal's structure and ground state.", "The gap with spin–orbit coupling isn't given, since it didn't pass our checks.", "In its magnetic order, a distortion strains the crystal by up to 0.4% and shifts atoms by up to 0.02 Å, which is averaged out in the structure that is given.", "Without a U, the gap in r²SCAN of a compound with moments on an open d shell can be several times too narrow."]}, "run_times": {"this_property": ["r²SCAN single point (60 atoms, 25 k-points, spin-polarised, light settings): 27 s on 16 vCPUs (AMD EPYC).", "r²SCAN single point with exchange couplings (60 atoms, 36 k-points, spin-polarised): 5.8 min on 16 vCPUs (Intel Xeon).", "UppASD, classical Heisenberg Monte Carlo temperature scan with the model's ground state (8 spins and 432 couplings per cell, supercells of some thousands of spins): 99 s on 2 vCPUs (AMD EPYC).", "Together these used 1.7 vCPU-hours."]}}